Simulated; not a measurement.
{"step": "TiF4* + Si* → TiF3* + SiF*", "face": "C54-TiSi₂(111)", "about": "Part of a network of reactions for the thermal atomic layer deposition of TiSi2 on itself. The slab was cut from the crystal at rev-vdW-DF2's lattice (a = 4.805, b = 8.267, c = 8.541 Å), and is 6.9 Å thick, with its lowest 42% of atoms held and Si outermost. In rev-vdW-DF2 it had the lowest surface energy of 26 endings of 9 low-index faces that aren't polar, each in its smallest cell, at chemical potentials midway between those of the film's equilibria with its two neighbouring solids. In rev-vdW-DF2's tests of this slab with Cl, CO and an adatom, a finer k-mesh than the energies' moved an energy of adsorption by up to 0.01 eV (1.1%), a wider cell (where the site was the same) by 0.006 eV (0.5%), and more held layers by 0.04 eV (3.5%), where the percentages are of those energies' mean size. The film is taken to be this form of the crystal, though it may grow in another, or be amorphous.", "method": "Plane-wave PAW DFT in our DFT code. rev-vdW-DF2 made the structures and vibrations, from starts that learned potentials proposed, and r²SCAN+rVV10, optB88-vdW and RPBE are single points on those structures. optB88-vdW is close kin to rev-vdW-DF2, so their agreement shows little, and RPBE has no dispersion, so it binds large fragments too weakly. A star marks what is adsorbed. Each fragment is alone in its cell on a clean face, where a film that grows is crowded and rough. Energies are electronic, with no zero-point energy unless they say so. The slab is Ti24Si48, with its lowest 30 atoms held, in a cell of 1.36 nm² by 25 Å, with a dipole correction. Its k-mesh is 2×2 shifted for structures and 3×3 for energies, which are extrapolated from a Gaussian smearing of 0.2 eV. Each energy had a search for lower electronic states. rev-vdW-DF2's also tested for a magnet, and the other methods have spin only where it found one. Wavenumbers are with the slab held still, so by the reduced mass the stretch of a bond to one of its atoms is too low, by up to about half where that atom is much the lighter. Reactants and products are each at their lowest found, and apart, from runs that aren't among those timed here. For a metal complex that any cycle doses, a whole silane, H2, O2, O3 and N2O, that is only among the forms in which it lands from the gas. Atoms count as bonded within 1.22 times the sum of their covalent radii plus 0.1 Å, and hollows of different stacking aren't told apart.", "search": "The learned potential PET-MAD began 18 scans and 40 guesses with the bonds half made, and refined the lowest, which it also tried at 24 other places. Another learned potential climbed from 32 copies of the lowest tops. DFT tried 3 of the lowest paths, and a lower one may exist. Moves between sites and conformers are taken to be faster than the step. One calculator jumped between all these structures, which is the likely cause of any warning on its trajectory's energy.", "known_errors": ["Against 15 barriers of small molecules on Ru, Rh, Ir and NiAl, derived from measurements (three are those of functionals that match molecular beams, one of them RPBE), the mean absolute error was 0.41 eV (46% of the mean size) in rev-vdW-DF2, 0.50 (55%) in r²SCAN+rVV10, 0.35 (39%) in optB88-vdW and 0.16 (18%) in RPBE. On average rev-vdW-DF2 put the 7 from the gas 0.56 eV (77%) too low, the 5 splittings on the surface 0.29 eV (31%) too low and the 3 recombinations 0.28 eV (22%) too high. In rev-vdW-DF2, 29 differences between them of over 0.2 eV (0.87 on average) were 58% off, and 86% had the right sign. So rev-vdW-DF2 missed our pass mark (0.2 eV and 25%, with differences under 50% off and 85% right in sign). RPBE met it. Trends between faces are barely tested. No measured case had a halogen, a precursor or a large ligand, or was on Mo or a silicide.", "In all 26 whole reactions that were checked against tabulated enthalpies (of metal halides, carbonyls and RuO₄), all four methods put the way from the gaseous precursor to the film too far uphill, by a mean 1.6 to 1.9 eV a molecule (47% to 57% of the mean size). Their spread doesn't show this error, and how it's shared among the steps is unknown.", "A random 162 steps were searched again on PET-MAD alone, about three times as hard and from another seed. In rev-vdW-DF2 its top was over 0.1 eV lower (about 14% of a typical barrier) in 24, and that much higher in 11. Only 10 of the lower ones were converged saddles that lead to the products, and those were at most 0.5 eV lower.", "As a test of the program alone, VASP made r²SCAN+rVV10 single points on the same structures for 1099 steps of smaller fragments without spin. Its barriers differed from our DFT code's by a mean 0.004 eV (0.6% of their mean size), and by at most 0.03."], "outcome": "The top is a saddle that was converged on DFT's forces, with a negative curvature along its mode. DFT relaxations from its two sides gave the structures before and after it. Those could stop at 0.05 eV/Å, so either may be a shelf and no true minimum. It's the highest point of a path of several stages, not all of which DFT followed.", "top_above_the_reactants_eV": {"r²SCAN+rVV10": 0.44, "optB88-vdW": 0.4, "RPBE": 0.73}, "reaction_energy_eV": {"rev-vdW-DF2": -0.29, "r²SCAN+rVV10": -0.29, "optB88-vdW": -0.21, "RPBE": 0.14, "range": "0.43 eV, 185% of their mean size (0.08 eV without RPBE)", "signs": "differ, but only by RPBE's"}, "rates": {"about": "By transition-state theory, at kT/h over the highest in free energy of the top and the two sides, with no tunnelling, diffusion or count of equivalent paths. Where two fragments meet, a constant is per site, and is to be multiplied by both coverages. The adsorbate's atoms vibrate harmonically on a rigid slab, with imaginary modes and those under 50 cm⁻¹ raised to that, which understates the entropy of what is loosely bound.", "°C": [200, 300, 400], "forward": {"rev-vdW-DF2_zero_point_change_to_the_top_eV": -0.02, "rev-vdW-DF2_prefactor_over_the_top_at_300_°C_per_s": "7.5e+11", "log10_rate_constant_per_s": {"rev-vdW-DF2": [7.6, 8.4, 8.9], "r²SCAN+rVV10": [7.4, 8.2, 8.8], "optB88-vdW": [7.8, 8.6, 9.1], "RPBE": [4.3, 5.6, 6.6], "range": [3.5, 3.0, 2.5], "range_without_RPBE": [0.4, 0.4, 0.3]}}, "backward": {"rev-vdW-DF2_zero_point_change_to_the_top_eV": -0.02, "rev-vdW-DF2_prefactor_over_the_top_at_300_°C_per_s": "2.8e+12", "log10_rate_constant_per_s": {"rev-vdW-DF2": [5.1, 6.4, 7.3], "r²SCAN+rVV10": [4.9, 6.2, 7.2], "optB88-vdW": [6.1, 7.3, 8.0], "RPBE": [6.3, 7.4, 8.2], "range": [1.4, 1.2, 1.0], "range_without_RPBE": [1.2, 1.1, 0.8]}}}, "in_rev-vdW-DF2": {"apart": {"TiF4*": "no bond to the slab", "Si*": "Si to 3 Si and 2 Ti", "TiF3*": "Ti to 2 Si and 1 Ti", "SiF*": "Si to 3 Si and 2 Ti"}, "along_the_path": {"before": {"eV_against_the_top_on_the_structures_mesh": -0.43, "parting_Ti1–F3_Å": 1.76, "forming_F3–Si6_Å": 4.0, "bonded": "Si to 3 Si and 2 Ti"}, "top": {"eV_against_the_top_on_the_structures_mesh": 0.0, "parting_Ti1–F3_Å": 1.89, "forming_F3–Si6_Å": 2.26, "bonded": "Ti to 1 Si; Si to 3 Si and 2 Ti"}, "after": {"eV_against_the_top_on_the_structures_mesh": -0.2, "parting_Ti1–F3_Å": 2.28, "forming_F3–Si6_Å": 1.71, "bonded": "Ti to 1 Si; Si to 3 Si and 1 Ti"}}, "at_the_top": {"bonds_to_the_slab_Å": {"Ti1–Si(s)": [2.91], "Si6–Si(s)": [2.35, 2.37, 2.47], "Si6–Ti(s)": [2.74, 3.08]}, "own_bonds_Å": {"Ti1–F2": 1.76, "Ti1–F3": 1.89, "Ti1–F4": 1.81, "Ti1–F5": 1.77, "F3–Si6": 2.26}, "bader_charge_e": -0.3, "bader_charges_e": {"Ti1": 2.21, "F2": -0.58, "F3": -0.73, "F4": -0.66, "F5": -0.61, "Si6": 0.07}, "work_function_eV": {"clean": 4.68, "with_it": 5.33}, "d_band_centre_of_the_bonded_atoms_when_clean_eV": 1.08, "largest_move_of_a_slab_atom_Å": 0.64, "wavenumbers_cm-1": "107i 23 27 41 62 111 131 165 185 220 228 237 245 321 476 642 681 740", "structure_Å": "Ti1 0.00 0.00 2.57; F2 -0.34 -0.90 4.05; F3 1.79 -0.60 2.43; F4 -1.70 0.23 2.00; F5 0.44 1.70 2.80; Si6 3.30 0.28 0.99; Si(s) -0.22 -1.45 0.06; Ti(s) 4.39 1.03 -1.79; Ti(s) 1.39 0.31 -0.98; Si(s) 3.21 -1.34 -0.71; Si(s) 5.36 -0.82 0.21; Si(s) 2.71 2.42 0.16"}}, "notes": ["TiF4* is taken as it lands from the gas, with no full bond from its Ti to the slab. A form with one may be much lower, and may be the one in which it lands on another face."], "notes_on_the_results": {"doubts": ["Si* moves an atom of the slab by 0.77 Å, so it doesn't simply lie on the face as that was cut."]}, "run_times": ["a search for a fragment's poses with the learned potential PET-MAD (77 atoms): 399 s on 16 vCPUs (AMD EPYC).", "a search for a step's saddles with the learned potential PET-MAD (78 atoms): 1,335 s on 16 vCPUs (AMD EPYC).", "rev-vdW-DF2 search for a saddle and its ends in our DFT code, with the learned potential PET-MAD choosing the steps, 2 runs (78 atoms): 495 to 1,463 s each on 16 vCPUs (AMD EPYC).", "rev-vdW-DF2 relaxation of a slab in our DFT code (72 atoms): 25 s on 16 vCPUs (AMD EPYC).", "rev-vdW-DF2 single point on a slab in our DFT code, with a search for lower electronic states, 3 runs (72 to 78 atoms): 14 to 353 s each on 16 vCPUs (AMD EPYC).", "r²SCAN+rVV10 single point on a slab in our DFT code, with a search for lower electronic states, 2 runs (72 to 78 atoms): 85 to 167 s each on 16 vCPUs (AMD EPYC).", "optB88-vdW single point on a slab in our DFT code, with a search for lower electronic states, 2 runs (72 to 78 atoms): 27 to 79 s each on 16 vCPUs (AMD EPYC).", "RPBE single point on a slab in our DFT code, with a search for lower electronic states, 2 runs (72 to 78 atoms): 19 to 44 s each on 16 vCPUs (AMD EPYC).", "searches for saddles and their ends with a learned potential, and not DFT (78 atoms): 28 s on one shared H100.", "rev-vdW-DF2 force constants of an adsorbate by finite differences in our DFT code (78 atoms): 439 s on 16 vCPUs (AMD EPYC)."]}